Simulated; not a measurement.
{"formula": "Ta2Ir2SnSi", "space_group": "Pm", "property": "spin–orbit splittings at the band edges", "method": {"name": "r²SCAN with spin–orbit coupling", "program": "dft", "known_error": "In our tests on 11 semiconductors with no atom heavier than tellurium, r²SCAN's split-off energies were typically 5% under the measured ones (in Carrier and Wei, arXiv:cond-mat/0403409), while its gaps are usually too narrow, and its spin splittings have had only one test against measurement (Sakano et al., arXiv:1205.3005)."}, "notes": ["The bands, and so the gap, were made self-consistent with spin–orbit coupling, with no atom moved.", "Coordinates of k are in the reciprocal axes of the conventional cell.", "The remaining notes are on the crystal's structure and ground state.", "In an intermetallic compound, boride, carbide or silicide of a transition metal, the gap in r²SCAN can be too wide as well as too narrow."], "values": {"r²SCAN_gap_without_the_coupling_eV": 1.04, "r²SCAN_gap_with_the_coupling_eV": 1.0, "valence_top_at": "near k = (0.42, 0, −0.42)", "conduction_bottom_at": "zone-boundary point k = (0, 0.5, 0)", "valence_spin_splitting_meV": 34, "valence_spin_splitting_coefficient_α_eV_Å": 0.29, "conduction_spin_splitting_meV": 0, "conduction_spin_splitting_coefficient_α_eV_Å": 0.1}, "structure": {"cell": {"a": 10.49, "b": 4.279, "c": 10.511, "beta": 109.46}, "sites": [["Ta", "1a", 0, 0, 0], ["Ta", "1a", 0.2433, 0, 0.7532], ["Ta", "1a", 0.4924, 0, 0.487], ["Ta", "1a", 0.7507, 0, 0.247], ["Ta", "1b", 0.1212, 0.5, 0.3647], ["Ta", "1b", 0.3694, 0.5, 0.1214], ["Ta", "1b", 0.6266, 0.5, 0.8763], ["Ta", "1b", 0.8677, 0.5, 0.6211], ["Ir", "1a", 0.0007, 0, 0.2415], ["Ir", "1a", 0.2413, 0, 0.9996], ["Ir", "1a", 0.497, 0, 0.7476], ["Ir", "1a", 0.7364, 0, 0.4872], ["Ir", "1b", 0.1184, 0.5, 0.6333], ["Ir", "1b", 0.3683, 0.5, 0.3602], ["Ir", "1b", 0.6326, 0.5, 0.1302], ["Ir", "1b", 0.8799, 0.5, 0.8802], ["Sn", "1a", 0.4979, 0, -0.0001], ["Sn", "1a", 0.7474, 0, 0.746], ["Sn", "1a", 0.9965, 0, 0.4962], ["Sn", "1b", 0.3685, 0.5, 0.6189], ["Si", "1a", 0.2462, 0, 0.2441], ["Si", "1b", 0.1202, 0.5, 0.8749], ["Si", "1b", 0.6209, 0.5, 0.368], ["Si", "1b", 0.8747, 0.5, 0.1223]], "relaxed_in": "r²SCAN", "starting_structure": "a calculated one from the Open Quantum Materials Database"}, "ground_state": {"method": "r²SCAN", "program": "dft", "energy_above_hull_meV_per_atom": 47, "magnetic_order": "none"}, "notes_on_the_results": {"notes": ["Without the coupling, neither edge is a threefold level that lies clear of the other bands, so no split-off energy is given.", "Spins at the valence edge: the band's two branches lie 34 meV apart. The edge lies 0.061 Å⁻¹ from the zone-boundary point k = (0.5, 0, −0.5), where time reversal makes them meet, and 6.6 meV higher than the band there. Near that point they part by 2αk, with a linear coefficient α of 0.29 eV Å roughly along [2 0 −3] and next to nothing across it. The spins keep mostly to one axis, along [0 1 0]. Their component along it makes up 98% of their squared length, with each direction of k weighted by its splitting squared. Rashba's pattern makes up 63% of the spins' squared length, with the same weights.", "Spins at the conduction edge: the band's two branches lie within 1 meV of each other. Near the zone-boundary point k = (0, 0.5, 0) they part by 2αk, with a linear coefficient α of 0.10 eV Å along [3 0 −2], under 0.05 along [0 1 0], and next to nothing at right angles to both. The spins turn the opposite way to k as k goes round the point, in Dresselhaus's pattern. Their component along any one axis makes up at most 76% of their squared length, with each direction of k weighted by its splitting squared. Rashba's pattern makes up 9% of the spins' squared length, with the same weights."]}, "run_times": {"this_property": ["r²SCAN+SOC single point with band energies (24 atoms, 24 k-points, with a search for the band edges over many further k-points): 3.2 min on 16 vCPUs (AMD EPYC)."]}}